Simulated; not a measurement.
{"formula": "BaAlSi5O2N7", "space_group": "P1", "property": "phonon spectrum", "method": {"name": "harmonic phonons by finite displacements in r²SCAN", "program": "The DFT code for the forces and phonopy 4.13 for the dynamical matrices, with our own scripts for the force constants, their interpolation and the sums", "known_error": "In our tests of r²SCAN on insulators without moments, the highest optical frequency at Γ, without any longitudinal shift, was typically 1.3% from the measured one (91 crystals) and the entropy at 298 K 1.2% (62), with nine in ten within about 6 and 4%, but one soft polar mode was 30% too low. Those tests had phonopy's usual interpolation, and not this one, which hasn't been tested against measurement. It's least sure for the softest sound waves, which it can make too stiff or too soft, and so for the displacements, above all in layers, chains or molecules."}, "notes": ["The force constants are from frozen waves at 8 distinct wavevectors, on a superlattice that is at least 9 Å across.", "The LO–TO splitting is from Born charges and ε∞ found by perturbation theory with r²SCAN.", "The optical frequencies at Γ are without the shift of the longitudinal modes.", "On a superlattice under 10 Å across the displacements may be off by 5% or more, since it has few of the long waves on which they rest.", "The sums over the modes are given whether or not the crystal survives to each temperature, and leave out anharmonicity and thermal expansion.", "An instability between the calculated wavevectors could be missed, as could a weak one to a uniform strain.", "The Debye temperature is that of a Debye spectrum with the same mean frequency, and can lie far from the usual one, which rests on the sound waves.", "Wavevectors q are in the reciprocal axes of the conventional cell.", "The remaining notes are on the crystal's structure and ground state.", "The gap in r²SCAN is typically 20 to 30% too narrow, by our tests."], "structure": {"cell": {"a": 4.897, "b": 6.78, "c": 6.821, "alpha": 74.51, "beta": 69.67, "gamma": 69.05}, "sites": [["Ba", "1a", 0, 0, 0], ["Al", "1a", 0.6222, 0.5063, 0.1564], ["Si", "1a", 0.1222, 0.3089, 0.3432], ["Si", "1a", 0.2879, 0.8325, 0.4861], ["Si", "1a", 0.3041, 0.4394, 0.8636], ["Si", "1a", 0.6166, 0.1175, 0.5443], ["Si", "1a", 0.792, 0.632, 0.6676], ["O", "1a", 0.4166, 0.7503, 0.2563], ["O", "1a", 0.8739, 0.4753, 0.4996], ["N", "1a", 0.0155, 0.0753, 0.4591], ["N", "1a", 0.0393, 0.4202, 0.1075], ["N", "1a", 0.115, 0.6594, 0.6928], ["N", "1a", 0.4388, 0.1998, 0.7807], ["N", "1a", 0.4883, 0.2759, 0.3293], ["N", "1a", 0.5721, 0.5298, 0.8965], ["N", "1a", 0.5716, 0.8688, 0.5577]], "relaxed_in": "r²SCAN", "starting_structure": "a calculated one from the Materials Project"}, "values": {"has_imaginary_modes": false, "highest_frequency_cm-1": 1186, "optical_frequencies_at_gamma_cm-1": [58, 72, 83, 177, 221, 240, 259, 275, 320, 320, 331, 334, 342, 358, 382, 393, 411, 435, 447, 474, 482, 500, 520, 574, 605, 626, 640, 675, 682, 721, 821, 837, 847, 858, 876, 910, 921, 931, 937, 974, 979, 994, 1012, 1099, 1135], "highest_longitudinal_frequency_at_gamma_cm-1": 1186, "frequencies_at_zone_boundary_cm-1": {"q = (0, 0, 1/2)": [47, 62, 82, 123, 140, 148, 160, 198, 225, 233, 243, 277, 316, 325, 332, 360, 376, 386, 412, 422, 442, 446, 458, 465, 502, 552, 581, 610, 633, 640, 670, 685, 717, 826, 843, 859, 863, 878, 913, 917, 944, 946, 962, 988, 1019, 1075, 1098, 1171], "q = (0, 1/2, 1/2)": [50, 58, 74, 78, 111, 152, 186, 213, 216, 234, 239, 266, 296, 304, 327, 372, 389, 411, 418, 431, 440, 465, 474, 485, 508, 525, 545, 606, 626, 631, 673, 696, 737, 814, 832, 853, 864, 880, 908, 925, 938, 946, 966, 978, 1037, 1071, 1087, 1176], "q = (1/2, 1/2, 0)": [51, 61, 82, 162, 170, 195, 205, 224, 235, 249, 256, 276, 311, 318, 328, 340, 363, 387, 389, 398, 436, 446, 473, 476, 516, 521, 546, 561, 628, 659, 675, 713, 727, 816, 824, 866, 871, 901, 908, 932, 952, 970, 986, 1005, 1023, 1055, 1092, 1122], "q = (0, 1/2, 0)": [51, 61, 84, 127, 145, 159, 169, 191, 213, 237, 250, 275, 305, 327, 329, 357, 371, 387, 404, 416, 438, 453, 454, 494, 508, 558, 582, 610, 621, 634, 672, 689, 715, 824, 843, 852, 855, 897, 906, 923, 937, 963, 979, 988, 1025, 1045, 1096, 1166], "q = (1/2, 1/2, 1/2)": [52, 63, 81, 116, 176, 194, 198, 216, 225, 249, 265, 298, 306, 317, 345, 347, 355, 380, 386, 406, 432, 438, 449, 478, 501, 558, 578, 591, 614, 641, 664, 698, 730, 811, 820, 866, 878, 908, 915, 928, 949, 961, 984, 1008, 1032, 1045, 1101, 1120], "q = (1/2, 0, 0)": [55, 64, 80, 124, 176, 191, 198, 212, 223, 250, 265, 297, 310, 317, 338, 359, 373, 375, 389, 397, 420, 440, 450, 473, 498, 561, 571, 588, 616, 649, 674, 704, 719, 810, 826, 864, 872, 904, 914, 932, 940, 985, 989, 999, 1013, 1052, 1107, 1116], "q = (1/2, 0, 1/2)": [59, 63, 77, 163, 176, 200, 217, 222, 243, 250, 256, 270, 299, 309, 328, 346, 366, 375, 384, 401, 432, 438, 468, 497, 523, 524, 537, 564, 637, 661, 684, 703, 718, 815, 820, 861, 879, 908, 913, 921, 957, 964, 984, 1004, 1025, 1050, 1102, 1119]}, "dispersion_cm-1": {"(ζ, 0, 0)": {"ζ = 0": [0, 0, 0, 64, 75, 93, 178, 221, 243, 259, 276, 320, 321, 332, 336, 343, 358, 382, 393, 412, 440, 453, 482, 486, 508, 520, 578, 605, 631, 640, 676, 682, 721, 821, 845, 850, 873, 892, 914, 921, 936, 968, 978, 987, 1012, 1061, 1109, 1146], "ζ = 1/4*": [53, 62, 77, 116, 126, 177, 185, 199, 239, 252, 264, 292, 310, 322, 329, 344, 365, 385, 391, 422, 432, 440, 452, 482, 521, 561, 571, 599, 616, 625, 675, 705, 717, 816, 836, 859, 871, 898, 916, 924, 941, 971, 984, 995, 1011, 1057, 1104, 1135], "ζ = 1/2": [55, 64, 80, 124, 176, 191, 198, 212, 223, 250, 265, 297, 310, 317, 338, 359, 373, 375, 389, 397, 420, 440, 450, 473, 498, 561, 571, 588, 616, 649, 674, 704, 719, 810, 826, 864, 872, 904, 914, 932, 940, 985, 989, 999, 1013, 1052, 1107, 1116]}, "(0, ζ, 0)": {"ζ = 0": [0, 0, 0, 63, 77, 98, 177, 221, 240, 259, 275, 320, 320, 331, 335, 343, 360, 382, 396, 419, 435, 459, 475, 486, 501, 520, 593, 606, 627, 640, 675, 684, 721, 829, 838, 849, 859, 899, 911, 923, 934, 966, 976, 994, 1009, 1055, 1105, 1156], "ζ = 1/4*": [47, 53, 76, 87, 102, 140, 179, 188, 233, 246, 262, 277, 322, 330, 340, 357, 372, 394, 398, 415, 427, 443, 475, 484, 504, 547, 584, 609, 626, 638, 673, 685, 719, 826, 841, 850, 858, 898, 908, 923, 936, 964, 978, 990, 1017, 1051, 1100, 1161], "ζ = 1/2": [51, 61, 84, 127, 145, 159, 169, 191, 213, 237, 250, 275, 305, 327, 329, 357, 371, 387, 404, 416, 438, 453, 454, 494, 508, 558, 582, 610, 621, 634, 672, 689, 715, 824, 843, 852, 855, 897, 906, 923, 937, 963, 979, 988, 1025, 1045, 1096, 1166]}, "(0, 0, ζ)": {"ζ = 0": [0, 0, 0, 60, 79, 98, 177, 221, 240, 259, 275, 320, 321, 331, 335, 345, 365, 382, 397, 416, 435, 461, 475, 483, 502, 520, 575, 610, 627, 640, 676, 683, 723, 831, 838, 857, 866, 877, 913, 928, 934, 944, 979, 993, 1005, 1074, 1108, 1163], "ζ = 1/4*": [43, 54, 76, 83, 101, 138, 179, 181, 235, 246, 258, 284, 323, 330, 339, 359, 381, 390, 406, 421, 428, 440, 466, 475, 500, 549, 572, 611, 631, 641, 672, 684, 720, 828, 841, 858, 865, 878, 912, 922, 940, 945, 970, 989, 1014, 1074, 1103, 1168], "ζ = 1/2": [47, 62, 82, 123, 140, 148, 160, 198, 225, 233, 243, 277, 316, 325, 332, 360, 376, 386, 412, 422, 442, 446, 458, 465, 502, 552, 581, 610, 633, 640, 670, 685, 717, 826, 843, 859, 863, 878, 913, 917, 944, 946, 962, 988, 1019, 1075, 1098, 1171]}}, "density_of_states": {"bin_width_cm-1": 100, "percent_of_modes": [7, 8, 11, 13, 12, 7, 9, 3, 10, 13, 7, 2]}, "mean_frequency_cm-1": 555, "mean_frequency_by_element_cm-1": {"Ba": 70, "Al": 462, "Si": 552, "O": 504, "N": 654}, "debye_temperature_of_the_mean_frequency_K": 1064, "widest_gap_cm-1": 69, "branch_groups": [{"branches": 33, "range_cm-1": [0, 741], "kinetic_energy_percent": {"Si": 36, "N": 33, "O": 13}}, {"branches": 12, "range_cm-1": [810, 1037], "kinetic_energy_percent": {"N": 71, "Si": 20}}, {"branches": 3, "range_cm-1": [1044, 1186], "kinetic_energy_percent": {"N": 55, "O": 25, "Si": 20}}], "zero_point_energy_meV_per_atom": 103.2, "vibrational_free_energy_meV_per_atom": {"50 K": 103, "100 K": 102, "200 K": 96, "298 K": 85, "600 K": 23, "1000 K": -109}, "vibrational_entropy_J_per_K_mol_atoms": {"50 K": 1.0, "100 K": 3.2, "200 K": 8.2, "298 K": 13.2, "600 K": 25.8, "1000 K": 37.2}, "isochoric_heat_capacity_J_per_K_mol_atoms": {"50 K": 1.8, "100 K": 4.7, "200 K": 10.3, "298 K": 14.6, "600 K": 21.0, "1000 K": 23.3}, "isochoric_specific_heat_at_298_K_J_per_g_K": 0.536, "mean_on_site_force_constant_N_per_m": {"Ba": 54, "Al": 404, "Si": 615, "O": 347, "N": 433}, "rms_displacement_along_one_axis_at_298_K_Å": {"Ba": 0.113, "Al": 0.059, "Si": 0.055, "O": 0.083, "N": 0.072}, "rms_displacement_along_one_axis_at_0_K_Å": {"Ba": 0.044, "Al": 0.042, "Si": 0.039, "O": 0.057, "N": 0.052}, "rms_displacement_by_axis_at_298_K_Å": {"Ba": {"a": 0.11, "b": 0.108, "c": 0.118}, "Al": {"a": 0.057, "b": 0.062, "c": 0.058}, "Si": {"a": 0.052, "b": 0.055, "c": 0.056}, "O": {"a": 0.095, "b": 0.079, "c": 0.075}, "N": {"a": 0.064, "b": 0.075, "c": 0.075}}}, "ground_state": {"method": "r²SCAN", "program": "dft", "energy_above_hull_meV_per_atom": 0, "magnetic_order": "none"}, "notes_on_the_results": {"notes": ["For the interpolation, each force constant, apart from the dipoles' part, which is summed by Ewald's method, is shared among its pair's periodic images, with weights that fall as the seventh power of their distance, and the shares are then adjusted to meet Born and Huang's conditions of rotational invariance and zero stress. That leaves the modes at the superlattice's own wavevectors as they were calculated.", "The zone's boundary is listed only where a wave doubles the cell. The softest mode there has 97% of its kinetic energy on Ba. Ba moves furthest.", "The dispersion's lines are in the reciprocal axes of the conventional cell, and run from Γ up to the wave that doubles the primitive cell. A point with * is interpolated, which is least sure for the lowest branches, and can make a real mode imaginary, or an imaginary one real. At ζ = 0 the longitudinal modes have their shift for that direction. On a superlattice under 10 Å across, a low mode with * can be off by half or more, as one was in our test of HfVGe."]}, "run_times": {"this_property": ["r²SCAN single point, 97 runs (16 atoms, 96 k-points): 19 to 35 s each on 4 vCPUs (AMD EPYC), summing to 36 min.", "r²SCAN single point, 336 runs (32 atoms, 48 k-points): 9 to 20 s each on 16 vCPUs (AMD EPYC), summing to 71 min.", "r²SCAN DFPT permittivity and Born charges with their ground state (16 atoms, 60 k-points, further k-points of its own for the field's response): 15 s on 16 vCPUs (AMD EPYC).", "phonopy, phonon spectrum and thermal properties from given force constants (16 atoms): 11 s on 4 vCPUs (AMD EPYC).", "phonopy, phonon spectrum and thermal properties from given force constants (16 atoms): 43 s on 1 vCPU (Intel Xeon).", "phonopy, phonon density of states from given force constants (16 atoms): 20 s on 1 vCPU (Intel Xeon).", "phonopy, phonon dispersion from given force constants (16 atoms): 1 s on 1 vCPU (Intel Xeon).", "Together these used 21 vCPU-hours."]}}